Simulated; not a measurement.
{"formula": "InTi4S8", "space_group": "F-43m", "property": "Bader charges", "method": {"name": "r²SCAN, with Bader's analysis of the density", "program": "our DFT code", "known_error": "In our tests on over 100 crystals, our DFT code's and VASP's mean charges of an element differed by 0.01 e in the median, and by about 0.3 e at most, in perchlorates, where our DFT code's match a calculation with all the electrons."}, "notes": ["A Bader charge is not an oxidation state: in a salt it's usually smaller, and in an alloy it also counts how the atoms share the space.", "Our own script averages the atoms' charges, and gives any maximum of the density on a bond between two like atoms of a non-metal or metalloid to those atoms.", "Electrons between the atoms, as in an electride, count as an atom's unless the density has a maximum there.", "The remaining notes are on the crystal's structure and ground state.", "r²SCAN can give a metal moments that are too large, or that the real one lacks, and can choose the wrong order."], "caution": "The crystal's structure or ground state is in some doubt; see the notes after the results.", "values": {"mean_charges_e": {"In": 1.37, "Ti": 1.77, "S": -1.06}, "mean_basin_volumes_Å3": {"In": 18.5, "Ti": 9.4, "S": 26.0}}, "structure": {"cell": {"a": 10.185}, "sites": [["In", "4a", 0, 0, 0], ["Ti", "16e", 0.3887, 0.3887, 0.3887], ["S", "16e", 0.1387, 0.1387, 0.1387], ["S", "16e", 0.6223, 0.6223, 0.6223]], "relaxed_in": "r²SCAN", "starting_structure": "a calculated one, made by putting other elements into a structure from the Materials Project or the Crystallography Open Database and relaxing it with the learned potential PET-OMat"}, "ground_state": {"method": "r²SCAN", "program": "our DFT code", "energy_above_hull_meV_per_atom": 2, "magnetic_order": "antiferromagnetic"}, "notes_on_the_results": {"notes": ["The remaining notes are on the crystal's structure and ground state.", "The ground state's bands, in r²SCAN, touch or overlap only slightly, and that functional can close a real gap."]}, "run_times": {"this_property": ["Our DFT code, r²SCAN single point with Bader charges (26 atoms, 216 k-points, spin-polarised): 88 s on 16 vCPUs (AMD EPYC)."]}}